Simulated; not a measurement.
{"formula": "ScRuIn", "space_group": "I4mm", "property": "elastic stiffness", "method": {"name": "r²SCAN, from the stresses under strains of about 1% with the atoms relaxed, at 0 K", "program": "our DFT code", "known_error": "In our tests of r²SCAN on semiconductors and insulators without moments, the bulk modulus was typically 6% from the measured one (167 crystals), and the shear modulus 4%, mostly too high (57). The strained cells have tetrahedra with Blöchl's correction."}, "notes": ["The constants are the independent ones, in Voigt's notation, with x along a and y in the plane of a and b.", "The first three moduli are a polycrystal's, as Hill's means of Reuss's and Voigt's bounds, and they give the sound speeds and the Debye temperature. The hydrostatic bulk modulus is a single crystal's, in the limit of zero pressure. The minimum conductivity is Cahill's estimate of what vibrations alone would carry in the same solid fully disordered, at high temperature, and isn't the crystal's.", "An elastically stable crystal can still have unstable vibrations.", "The remaining notes are on the crystal's structure and ground state.", "In an intermetallic compound, boride, carbide or silicide of a transition metal, the gap in r²SCAN can be too wide as well as too narrow."], "values": {"bulk_modulus_GPa": 125, "shear_modulus_GPa": 68.4, "young_modulus_GPa": 174, "poisson_ratio": 0.27, "elastically_stable": true, "elastic_constants_GPa": {"C11": 213, "C12": 92.2, "C13": 95.4, "C33": 149, "C44": 87.3, "C66": 93.2}, "density_g_per_cm3": 7.99, "hydrostatic_bulk_modulus_GPa": 123, "bulk_modulus_bounds_GPa": [123, 127], "shear_modulus_bounds_GPa": [63.9, 73.0], "universal_anisotropy_index": 0.74, "bulk_over_shear_modulus": 1.82, "young_moduli_along_x_y_z_GPa": [145, 145, 88.8], "linear_compressibilities_along_x_y_z_per_TPa": [1.96, 1.96, 4.21], "longitudinal_sound_speed_km_per_s": 5.2, "transverse_sound_speed_km_per_s": 2.93, "mean_sound_speed_km_per_s": 3.26, "debye_temperature_K": 369, "minimum_lattice_thermal_conductivity_W_per_m_K": 0.89}, "structure": {"cell": {"a": 3.363, "c": 9.593}, "sites": [["Sc", "2a", 0, 0, 0], ["Ru", "2a", 0, 0, 0.3579], ["In", "2a", 0, 0, 0.6947]], "relaxed_in": "r²SCAN", "starting_structure": "a calculated one from the Alexandria database"}, "ground_state": {"method": "r²SCAN", "program": "our DFT code", "energy_above_hull_meV_per_atom": 0, "magnetic_order": "none"}, "repeats": [{"of": "small strains", "report": ["VASP relaxed and strained the crystal again, in r²SCAN.", "Elastic constants in GPa (atoms relaxed under strains of about 1%, x along a and y in the plane of a and b): C₁₁ = 215, C₁₂ = 94.3, C₁₃ = 97.7, C₃₃ = 151, C₄₄ = 87.3, C₆₆ = 93.0.", "A polycrystal, by Hill's mean: bulk modulus 127 GPa, shear modulus 68.5 GPa, Young's modulus 174 GPa, Poisson's ratio 0.27."], "run_times": {"this_calculation": ["The learned potential PET-OMat, finite-difference Hessian to precondition DFT's relaxation, 5 runs (3 atoms): 12 to 14 s each on 4 vCPUs (AMD EPYC), summing to 67 s."]}}], "run_times": {"this_property": ["Our DFT code, r²SCAN relaxation in a fixed cell for the elastic constants, 2 runs (3 atoms, 22×22×22 k-mesh): 32 s (2 steps) and 43 s (3 steps) on 16 vCPUs.", "Our DFT code, r²SCAN relaxation in a fixed cell for the elastic constants, 2 runs (3 atoms, 22×22×22 k-mesh, 3 steps): 80 s to 1.8 min each on 4 vCPUs (Intel Xeon).", "Together these used 33 vCPU-minutes."]}}